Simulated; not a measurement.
{"formula": "Na2CrSnBr6", "space_group": "P1", "property": "effective masses", "method": {"name": "r²SCAN+U+rVV10 without spin–orbit coupling or phonons, as the bare bands' conductivity masses, averaged over each edge's carriers at 300 K", "program": "The DFT code and BoltzTraP2 26.3.1"}, "notes": ["A carrier's mass is the harmonic mean over directions.", "The distance to the next band is the least at one k-point, among the states within 0.1 eV of the edge.", "The moments are held in their order, which a real crystal may have lost at 300 K. Another order, even of nearly the same energy, can halve or double a heavy mass.", "Values are capped at 50 mₑ. A heavier mass is only rough, and the interpolation's noise can make it far too light.", "These masses can depend strongly on the U, and with the same U two codes differed by a quarter in one of our tests. Real carriers in such a crystal may hop as small polarons, which are left out.", "The remaining notes are on the crystal's structure and ground state.", "In our tests on five chlorides and bromides, the gap in r²SCAN with a U was up to 1.5 eV too narrow.", "r²SCAN+U+rVV10 can choose the wrong magnetic order, or give one to a crystal that really has none.", "With a U, an order of the d orbitals can distort a crystal far more than it really does."], "caution": "Some of these results are doubtful; see the notes after them.", "values": {"electron_mass_mₑ": 4.8, "electron_masses_by_direction_mₑ": {"at 7° from a": 1.8, "at 23° from [1−10]": 16, "at 2° from the normal to the ab plane": "over 50"}, "electron_density_of_states_mass_mₑ": 5.0, "effective_density_of_conduction_states_at_300_K_per_cm3": 2.8e+20, "distance_to_the_next_conduction_band_of_its_spin_eV": 1.41, "hole_mass_mₑ": 3.7, "hole_masses_by_direction_mₑ": {"at 13° from b": 2.2, "at 14° from a": 2.8, "normal to the ab plane": "over 50"}, "hole_density_of_states_mass_mₑ": 3.6, "effective_density_of_valence_states_at_300_K_per_cm3": 1.7e+20, "distance_to_the_next_valence_band_of_its_spin_eV": 0.84}, "structure": {"cell": {"a": 7.059, "b": 7.149, "c": 7.578, "alpha": 62.68, "beta": 89.89, "gamma": 62.63}, "sites": [["Na", "1a", 0, 0, 0], ["Na", "1a", 0.4963, 0.004, 0.4775], ["Cr", "1a", 0.695, 0.6065, 0.062], ["Sn", "1a", 0.1941, 0.601, 0.5744], ["Br", "1a", 0.072, 0.1282, 0.2929], ["Br", "1a", 0.3023, 0.1044, 0.791], ["Br", "1a", 0.4355, 0.4946, 0.2707], ["Br", "1a", 0.602, 0.4872, 0.8123], ["Br", "1a", 0.7835, 0.7593, 0.2821], ["Br", "1a", 0.8998, 0.7794, 0.8085]], "relaxed_in": "r²SCAN+U+rVV10 (U = 1 eV on Cr)", "starting_structure": "a calculated one from the Alexandria database"}, "ground_state": {"method": "r²SCAN+U+rVV10", "program": "dft", "energy_above_hull_meV_per_atom": 55, "magnetic_order": "antiferromagnetic", "kind_of_order_is_decided_in_this_method": false}, "notes_on_the_results": {"notes": ["Electrons: 1.81 mₑ at 7° from a, 16.1 at 23° from [1−10] and 170 at 2° from the normal to the ab plane, with a harmonic mean of 4.84. Their density-of-states mass, with all bands and valleys, is 5.02 mₑ. At the edge's own wavevector, the next band of its spin lies 1.58 eV higher. Among the states within 0.1 eV of the edge, that vertical distance falls to about 1.41 eV.", "Holes: 2.20 mₑ at 13° from b, 2.79 at 14° from a and 140 normal to the ab plane, with a harmonic mean of 3.66. Their density-of-states mass, with all bands and valleys, is 3.60 mₑ. At the edge's own wavevector, the next band of its spin lies 1.03 eV lower. Among the states within 0.1 eV of the edge, that vertical distance falls to about 0.84 eV.", "The gap of these bands, 1.00 eV, is well under HSE06's, 2.29, but HSE06 can overstate the gaps of such compounds, so either may be the nearer.", "The magnetic cell is twice as large as the crystal's primitive cell. That folds the bands, so the next band can be the same one, brought from another wavevector.", "The remaining notes are on the crystal's structure and ground state.", "The crystal's relaxation began in space group R3 with 10 atoms in the primitive cell, and didn't keep that symmetry.", "The magnetic order is undecided, since the lowest states are too close to rank with confidence. The spins lie 7.1 Å or more apart and hardly couple, so they would be paramagnetic at all but the lowest temperatures.", "The gap depends on the order: in r²SCAN+U+rVV10 and on the same k-points, another state, with a net moment of 4.0 μB per formula unit, has a gap that is 0.43 eV narrower."], "on_the_method": {"known_error": "We have no test on magnets or on bands as narrow as its electrons' and holes', whose masses depend strongly on the functional and the U, and whose real carriers often hop as small polarons."}}, "run_times": {"this_property": ["r²SCAN+U+rVV10 single point with band energies, 5 runs (20 atoms, 72 k-points, spin-polarised): from 76 s (bands at 44 k-points) to 4.5 min (bands at 320 k-points) on 16 vCPUs (Intel Xeon), summing to 14 min.", "BoltzTraP2, band interpolation and Boltzmann transport (20 atoms, 4 bands, 366 irreducible k-points): 5 s on 4 vCPUs (AMD EPYC).", "Together these used 3.8 vCPU-hours."]}}